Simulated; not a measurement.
{"formula": "BaLa(BO3)2", "space_group": "R-3", "property": "orbital make-up of the electronic states", "method": {"name": "r²SCAN, with Löwdin's projections of the states", "program": "our DFT code", "known_error": "In our tests on 61 crystals, our DFT code and VASP agreed within 0.05 eV on a centre and 1 point on a share nine times in ten, but another choice of orbitals often changes a share by 10 to 60% of itself, and typically moves a centre by 0.1 eV, or by 0.3 for an early metal's d and 0.7 for a metal's p."}, "notes": ["Our DFT code projects the states on free atoms' orbitals, made orthogonal by Löwdin's method, and our own script averages over energy, so counts and shares are approximate.", "A shell's centre is the mean energy of the middle 80% of its filled states, over all its element's atoms, and its marks are the means around their 10% and 90% points. Its count includes its share of the bonds, so a formally empty shell has one too.", "What a shell has below the lowest energy that is counted, as in the 2s bands of N, O and F, is left out, so its count can be short.", "Energies are from the Fermi level, and states are counted down to −12 eV, or −17 for Ba 5p. A shell may have gaps between its marks, so its centre is a mean and needn't be a level. Weight in a distant band can pull a mark far out, and the centre too.", "Densities of states are of both spins, and are converged to about 5%, except beside narrow peaks and in dips. Those at the Fermi level are averaged over about 0.1 eV, so beside a steep edge they take in its tail.", "The rest of the states lies in shells that aren't named, such as most elements' outer s, or in no orbital, as between the atoms. Most metals' empty p shells aren't projected on, so their neighbours' counts and shares take in part of that weight.", "The empty d shell of Ba is projected on for the shares, and not for the counts.", "The d shells of Ba and La are wide enough to take in part of the neighbours' states, so their weight in the filled states and at the Fermi level can be too high.", "The f shell of La is empty in the free atom, so its count is mixed in from other states, and its weight in the filled states and at the Fermi level depends much on the projection.", "These states are calculated without spin–orbit coupling, which would split Ba 5p.", "The remaining notes are on the crystal's structure and ground state.", "r²SCAN can give a metal moments that are too large, or that the real one lacks, and can choose the wrong order."], "caution": "The crystal's structure or ground state is in some doubt; see the notes after the results.", "structure": {"cell": {"a": 5.339, "c": 19.024}, "sites": [["Ba", "3a", 0, 0, 0], ["La", "3b", 0, 0, 0.5], ["B", "6c", 0, 0, 0.2446], ["O", "18f", 0.0327, 0.2712, 0.2449]], "relaxed_in": "r²SCAN", "starting_structure": "a calculated one from the Alexandria database"}, "values": {"filled_shells": {"Ba 5p": {"electrons_per_atom": 5.9, "centre_eV": -10.56, "lower_mark_eV": -10.6, "upper_mark_eV": -9.7}, "La 5d": {"electrons_per_atom": 1.1, "centre_eV": -3.11, "lower_mark_eV": -5.5, "upper_mark_eV": -1.2}, "La 4f": {"electrons_per_atom": 0.2, "centre_eV": -2.01, "lower_mark_eV": -4.6, "upper_mark_eV": -0.7}, "B 2p": {"electrons_per_atom": 1.0, "centre_eV": -4.03, "lower_mark_eV": -4.7, "upper_mark_eV": -3.5}, "O 2p": {"electrons_per_atom": 4.9, "centre_eV": -2.53, "lower_mark_eV": -5.1, "upper_mark_eV": -0.8}}, "states_at_the_fermi_level_per_eV_per_atom": 0.64, "mean_states_per_eV_per_atom_in_ranges_from_the_fermi_level": {"−1.5 to 0 eV": 0.75, "−0.3 to 0 eV": 0.34, "0 to 0.3 eV": 0.33, "0 to 1.5 eV": 0.066}, "shares_at_the_fermi_level_percent": {"O 2p": 93, "La 5d": 2, "La 4f": 1, "Ba 5d": 1, "the rest": 2}, "states_at_the_fermi_level_per_eV_per_atom_of_its_element": {"Ba 5d": 0.082, "La 5d": 0.12, "La 4f": 0.084, "B 2p": 0.004, "O 2p": 0.99}}, "ground_state": {"method": "r²SCAN", "program": "our DFT code", "energy_above_hull_meV_per_atom": 126, "magnetic_order": "ferromagnetic", "kind_of_order_is_decided_in_this_method": false}, "notes_on_the_results": {"notes": ["Within 1.5 eV of the Fermi level the density of states, per eV and atom and averaged over about 0.1 eV, is highest (1.67) at −1.30 eV. It stays above half of that from −1.88 to −0.98 eV, which reaches beyond those 1.5 eV. Within 1.5 eV of the Fermi level it is lowest (0.000) at the upper end of that range.", "The remaining notes are on the crystal's structure and ground state.", "The magnetic order is undecided, since a rougher run with opposed spins, which are slight within the atomic spheres, ended near or below parallel spins and wasn't followed up.", "The crystal's carriers and moments are those of holes in its anions' p bands. A functional without exact exchange spreads such holes too far, and so can a hybrid on the same symmetric structure. A real crystal would probably trap them, on single anions or in bonds between two, and not be a magnetic metal."]}, "run_times": {"this_property": ["Our DFT code, r²SCAN single point with density of states, 2 runs (10 atoms, 8×8×8 k-mesh, 15×15×15 k-mesh for the density of states, spin-polarised): 53 to 58 s each on 16 vCPUs (AMD EPYC).", "Of these, the runs added for the analysis of the shells (methods run: r²SCAN) used 15 vCPU-minutes.", "Of these, the runs added for the analysis of the Fermi level (methods run: r²SCAN) used 14 vCPU-minutes.", "A calculation may also rest on runs that weren't added for it."]}}